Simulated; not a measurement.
{"formula": "LaPdF6", "space_group": "Fm-3m", "property": "band gap", "method": {"name": "HSE06, without phonons or spin–orbit coupling", "program": "dft", "known_error": "In our one test on a magnet of a 4d or 5d metal HSE06's gap was about 2 eV wider than the measured one, and in 44 magnetic insulators of 3d metals it missed by 0.7 eV on average."}, "notes": ["Whether the gap is direct is judged in the zone of the magnetic cell, which is twice as large as the crystal's primitive cell and folds its bands.", "The remaining notes are on the crystal's structure and ground state.", "r²SCAN can choose the wrong magnetic order, or give one to a crystal that really has none."], "caution": "The crystal's structure or ground state is in some doubt; see the notes after the results.", "structure": {"cell": {"a": 8.683}, "sites": [["La", "4a", 0, 0, 0], ["Pd", "4b", 0.5, 0.5, 0.5], ["F", "24e", 0.2674, 0, 0]], "relaxed_in": "r²SCAN", "starting_structure": "a calculated one from the Alexandria database"}, "values": {"band_gap_eV": 2.11, "gap_type": "indirect", "least_direct_gap_eV": 2.37, "sizes_of_the_largest_moments_within_atomic_spheres_μB": {"Pd": 0.63}}, "ground_state": {"method": "r²SCAN", "program": "dft", "energy_above_hull_meV_per_atom": 149, "band_gap_eV": 0.43, "magnetic_order": "antiferromagnetic", "kind_of_order_is_decided_in_this_method": false}, "notes_on_the_results": {"notes": ["The remaining notes are on the crystal's structure and ground state.", "The magnetic order is undecided, since the lowest states are too close to rank with confidence.", "A distortion to a lower symmetry strains the crystal by up to 1.1% and shifts atoms by up to 0.08 Å, which is averaged out in the structure that is given."]}, "run_times": {"this_property": ["HSE06 single point with band energies (16 atoms, 32 k-points, bands at 2 k-points, spin-polarised): 30 s on 16 vCPUs (Intel Xeon)."]}}